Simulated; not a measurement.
{"formula": "CuAuSe4", "space_group": "P2_1/m", "property": "infrared spectrum", "method": {"name": "r²SCAN, from the harmonic vibrations at Γ and the Born charges", "program": "dft", "known_error": "In our tests of r²SCAN on 200 measured infrared and Raman lines of 41 crystals, half of the frequencies were within 1.6% and nine in ten within 7%, soft ones worst, but no intensity was compared with a measurement."}, "notes": ["By symmetry, the optical modes are 9Ag + 6Bg, seen in Raman spectra alone; and 8Au + 10Bu, seen in infrared spectra alone.", "Only a few kinds of bond are examined in naming a mode's motion, so it may also stretch others.", "The lines are at their harmonic, transverse frequencies. Stability away from Γ wasn't calculated. Intensities are areas, averaged over directions and for a mole of the formula as it's written. A relative one has the largest as 100, and is null where symmetry forbids the line. Brackets give the direction of the field that is absorbed. Only the main shares of the kinetic energy are given.", "The values leave out spin–orbit coupling.", "The remaining notes are on the crystal's structure and ground state.", "r²SCAN puts Cu's and Ag's filled d levels too high, so such a compound's gap is typically 0.6 to 1.1 eV too narrow, and can close."], "caution": "Some of these results are doubtful; see the notes after them.", "values": {"infrared_active_lines": 18, "strongest_line_cm-1": null}, "structure": {"cell": {"a": 4.488, "b": 7.453, "c": 8.124, "beta": 93.62}, "sites": [["Cu", "2e", 0.4605, 0.25, 0.3385], ["Au", "2a", 0, 0, 0], ["Se", "2e", 0.5676, 0.25, 0.632], ["Se", "2e", 0.6541, 0.25, 0.0675], ["Se", "4f", 0.1038, 0.4995, 0.3054]], "relaxed_in": "r²SCAN", "starting_structure": "a measured one from the Crystallography Open Database"}, "ground_state": {"method": "r²SCAN", "program": "dft", "energy_above_hull_meV_per_atom": 0, "magnetic_order": "none"}, "notes_on_the_results": {"notes": ["In r²SCAN the gap is only 0.11 eV, under the 0.3 eV that we ask of an infrared spectrum. So the spectrum's numbers are only as calculated, and none but the number of lines counts as a value.", "The second strongest line, at 211 cm⁻¹, is 94% as strong as the strongest, so a small error could make them change places.", "The Born charges, as means over directions and each element's atoms, are 0.55 for Cu, 0.48 for Au and −0.26 for Se. A line's dipole needn't follow from the mean Born charges, since their principal values run from −0.03 to 1.15 for Cu, from −0.08 to 1.45 for Au and from −1.98 to 1.09 for Se."]}, "run_times": {"this_property": ["r²SCAN DFPT Γ-point phonons, permittivity and Born charges with their ground state (12 atoms, 160 k-points, further k-points of its own for the field's response): 6.1 min on 16 vCPUs (AMD EPYC)."]}}